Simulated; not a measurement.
{"formula": "ZnNiMnF6", "space_group": "P-31c", "property": "magnetic ordering temperature, exchange couplings and magnons", "method": {"name": "r²SCAN+U (U = 2.4 eV on Ni and 1.7 eV on Mn) fit to collinear orders' energies, with a classical Monte Carlo", "program": "The DFT code and UppASD 6.0.2", "known_error": "On oxides and fluorides with a U it was mostly too low, and came within a quarter of the measured ordering temperature for 7 of 9 in our first test but only 1 of 11 in a second, where it gave 0.1 to 2 times the measured one, and it was far too high for a ferromagnetic iodide."}, "notes": ["The couplings are from the energies of collinear orders, with the relaxed crystal held. 12 runs were made, in cells of up to 36 atoms. The k-meshes have 24 to 48 points.", "In a ferrimagnet the Curie–Weiss temperature describes only the susceptibility far above the transition, and says little about the transition itself.", "The magnons are from linear spin-wave theory without anisotropy.", "The Curie–Weiss temperature is much rougher than an ordering temperature, and can have the wrong sign where couplings compete.", "A coupling's neighbours are the number of such pairs that an atom of its first site has, on average.", "With a U the couplings and magnons may still be too strong. Classical spins order too low, which can hide that in the temperature.", "The remaining notes are on the crystal's structure and ground state.", "In our tests on five chlorides and bromides, the gap in r²SCAN with a U was up to 1.5 eV too narrow. We have tested no fluoride, whose gap may be several eV too narrow.", "r²SCAN+U can choose the wrong magnetic order, or give one to a crystal that really has none."], "caution": "Some of these results are doubtful; see the notes after them.", "structure": {"cell": {"a": 5.171, "c": 9.19}, "sites": [["Zn", "2c", "1/3", "2/3", 0.25], ["Ni", "2d", "2/3", "1/3", 0.25], ["Mn", "2b", 0, 0, 0], ["F", "12i", 0.003, 0.3434, 0.632]], "relaxed_in": "r²SCAN+U (U = 2.4 eV on Ni and 1.7 eV on Mn)", "starting_structure": "a calculated one from the Alexandria database"}, "values": {"curie_temperature_K": 55, "mean_field_temperature_K": 77, "curie_weiss_temperature_K": -56, "model_keeps_the_order": true, "magnon_bandwidth_meV": 20, "spin_wave_stiffness_meV_Å2": 61, "exchange_stiffness_pJ_per_m": 0.69, "mean_spins_with_what_they_induce_μB": {"Ni": 2.0, "Mn": 5.0}, "chief_couplings": [{"pair": "Ni–Mn", "distance_Å": 3.77, "neighbours": 6, "spins": "opposed", "J_meV": -3.34}, {"pair": "Ni–Mn", "distance_Å": 6.4, "neighbours": 6, "spins": "opposed", "J_meV": -0.02}, {"pair": "Mn–Mn", "distance_Å": 4.59, "neighbours": 2, "spins": "parallel", "J_meV": -0.07}, {"pair": "Mn–Mn", "distance_Å": 6.92, "neighbours": 6, "spins": "parallel", "J_meV": -0.08}, {"pair": "Ni–Ni", "distance_Å": 5.48, "neighbours": 6, "spins": "parallel", "J_meV": -0.03}]}, "ground_state": {"method": "r²SCAN+U", "program": "dft", "energy_above_hull_meV_per_atom": 10, "magnetic_order": "ferrimagnetic"}, "notes_on_the_results": {"notes": ["They are fitted to E = −Σ J e·e over pairs of unit vectors, so a positive J favours parallel spins. There are 7 couplings, out to 6.9 Å, which take in those of longer bonds. Of the couplings, 2 are too small to tell from none, and taken as none. The fit has no separate term for one bond within that reach, at 6.92 Å, so its coupling is either missing or taken in by others. The fit misses the energies by 0.01 meV per spin, where those energies span 20 meV per spin.", "All of one atom's couplings add up to: Ni +20.0, Mn +19.6 meV. In such a sum each counts as positive where it favours this order. In the model, parallel spins lie 20 meV per spin above this order, with the structure held.", "In the model this order is stable against every small turn, so no spiral, canting or other order lies lower.", "With the same couplings, quantum spins that all had one S would have mean-field and Curie–Weiss temperatures (S + 1)/S times as large as these classical ones. But the model's moments differ in size, and if the real spins do too, no such factor holds."]}, "run_times": {"this_property": ["r²SCAN+U single point, 5 runs (18 atoms, 48 k-points, spin-polarised): 14 to 22 s each on 4 vCPUs (AMD EPYC), summing to 84 s.", "r²SCAN+U single point, 7 runs (36 atoms, 24 k-points, spin-polarised): 12 to 22 s each on 16 vCPUs (AMD EPYC), summing to 2.0 min.", "UppASD, classical Heisenberg Monte Carlo temperature scan with the model's ground state and spin waves (4 spins and 38 couplings per cell, supercells of some thousands of spins): 16 s on 16 vCPUs (Intel Xeon).", "Together these used 42 vCPU-minutes."]}}